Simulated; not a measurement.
{"series": "Competing phases: rutile TiO₂ with 1 Zn for Ti in 8 formula units, made neutral, in the lowest arrangement found, stress-free", "what_changes": "what makes it neutral", "about": "These values are gathered from the members' own records, and the series may have further members that aren't given here. A pair of members is compared in the methods that have both. The methods disagree on it if two put it in opposite orders, each by more than any stated margin, and it's otherwise too close to tell if one is within that margin. Signs are counted likewise. A percentage is null where the mean size is within the margin. Agreement between methods doesn't show that they're right.", "quantities": [{"quantity": "the anatase phase's energy over the rutile one's, in meV per formula unit", "methods_and_checks": ["DFT in VASP at 0 K, in small ordered cells, from structures that the learned potential PET-MAD proposed. Each functional has its own relaxations, but for HSE06, which is on the r²SCAN+rVV10 structures. Of the checks against measurements that bear on such cells, r²SCAN+rVV10 passed none and missed 1, as the members' records say. A doped cell is one arrangement in one shape of cell, either of which can decide the sign of a change. Every method here puts undoped anatase, brookite and α-PbO₂-type TiO₂ below rutile, though all three are measured to lie above it."], "members": [{"member": "1 O vacancy", "r²SCAN+rVV10": 23.1, "PBEsol": -34.4, "LDA": 10.1, "HSE06": -84.3}, {"member": "1 W for Ti", "r²SCAN+rVV10": -1.1, "PBEsol": -55.1, "LDA": -27.8, "HSE06": -92.5}, {"member": "1 interstitial Zn", "note": "The rutile cell ends in another form in PBEsol than in r²SCAN+rVV10 and the LDA, so their values are for different structures, in which some distances differ by about 0.9 Å or more, even at one volume. The functionals end in different forms of the rutile cell, whose framework's bonds number 48 in r²SCAN+rVV10, 44 in PBEsol and 48 in the LDA.", "r²SCAN+rVV10": 2.0, "PBEsol": -42.0, "LDA": -20.4, "HSE06": -72.7}, {"member": "2 F for O", "r²SCAN+rVV10": 66.7, "PBEsol": 5.5, "LDA": 35.4, "HSE06": -15.9}, {"member": "2 Sb for Ti", "note": "As the cell repeats, its added Sb and Zn atoms form an endless network of sites under 4.7 Å apart.", "r²SCAN+rVV10": 109.7, "PBEsol": 42.3, "LDA": 79.0, "HSE06": 20.2}, {"member": "2 Ta for Ti", "note": "As the cell repeats, its added Ta and Zn atoms form an endless network of sites under 4.7 Å apart.", "r²SCAN+rVV10": 31.0, "PBEsol": -30.8, "LDA": -0.1, "HSE06": -63.8}, {"member": "2 interstitial H", "r²SCAN+rVV10": 38.5, "PBEsol": -16.3, "LDA": 2.5, "HSE06": -32.8}], "agreement": {"margin": 1.5, "all methods": {"on_each_member's_sign": {"agree": 1, "disagree": 5, "too_close_to_tell": 1}, "on_each_pair's_order": {"agree": 18, "disagree": 3}}, "PBEsol against r²SCAN+rVV10": {"on_each_member's_sign": {"agree": 2, "disagree": 4, "too_close_to_tell": 1}, "on_each_pair's_order": {"agree": 21, "disagree": 0}, "mean_difference": -57.2, "mean_absolute_difference_as_percent_of_the_mean_size": 147.3, "mean_absolute_difference_in_changes_between_members_as_percent_of_their_mean_size": 19.3}, "LDA against r²SCAN+rVV10": {"on_each_member's_sign": {"agree": 4, "disagree": 1, "too_close_to_tell": 2}, "on_each_pair's_order": {"agree": 19, "disagree": 2}, "mean_difference": -27.3, "mean_absolute_difference_as_percent_of_the_mean_size": 70.3, "mean_absolute_difference_in_changes_between_members_as_percent_of_their_mean_size": 19.1}, "HSE06 against r²SCAN+rVV10": {"on_each_member's_sign": {"agree": 1, "disagree": 5, "too_close_to_tell": 1}, "on_each_pair's_order": {"agree": 20, "disagree": 1}, "mean_difference": -87.4, "mean_absolute_difference_as_percent_of_the_mean_size": 224.8, "mean_absolute_difference_in_changes_between_members_as_percent_of_their_mean_size": 33.0}}}, {"quantity": "the α-PbO₂-type phase's energy over the rutile one's, in meV per formula unit", "methods_and_checks": ["DFT in VASP at 0 K, in small ordered cells, from structures that the learned potential PET-MAD proposed. Each functional has its own relaxations, but for HSE06, which is on the r²SCAN+rVV10 structures. Of the checks against measurements that bear on such cells, r²SCAN+rVV10 passed none and missed 1, as the members' records say. A doped cell is one arrangement in one shape of cell, either of which can decide the sign of a change. Every method here puts undoped anatase, brookite and α-PbO₂-type TiO₂ below rutile, though all three are measured to lie above it."], "members": [{"member": "1 O vacancy", "r²SCAN+rVV10": 4.8, "PBEsol": 5.6, "LDA": 5.2, "HSE06": 11.3}, {"member": "1 W for Ti", "r²SCAN+rVV10": -31.3, "PBEsol": -22.7, "LDA": -30.4, "HSE06": -13.5}, {"member": "2 F for O", "r²SCAN+rVV10": 4.9, "PBEsol": 8.1, "LDA": 4.0, "HSE06": 18.7}, {"member": "2 Sb for Ti", "note": "As the cell repeats, its added Sb and Zn atoms form an endless network of sites under 4.7 Å apart.", "r²SCAN+rVV10": -21.6, "PBEsol": -20.3, "LDA": -28.9, "HSE06": -1.0}, {"member": "2 Ta for Ti", "note": "As the cell repeats, its added Ta and Zn atoms form an endless network of sites under 4.7 Å apart.", "r²SCAN+rVV10": -28.7, "PBEsol": -23.4, "LDA": -30.0, "HSE06": -11.4}], "agreement": {"margin": 1.5, "all methods": {"on_each_member's_sign": {"agree": 4, "disagree": 0, "too_close_to_tell": 1}, "on_each_pair's_order": {"agree": 6, "disagree": 0, "too_close_to_tell": 4}}, "PBEsol against r²SCAN+rVV10": {"on_each_member's_sign": {"agree": 5, "disagree": 0}, "on_each_pair's_order": {"agree": 8, "disagree": 0, "too_close_to_tell": 2}, "mean_difference": 3.84, "mean_absolute_difference_as_percent_of_the_mean_size": 21.0, "mean_absolute_difference_in_changes_between_members_as_percent_of_their_mean_size": 18.5}, "LDA against r²SCAN+rVV10": {"on_each_member's_sign": {"agree": 5, "disagree": 0}, "on_each_pair's_order": {"agree": 6, "disagree": 0, "too_close_to_tell": 4}, "mean_difference": -1.64, "mean_absolute_difference_as_percent_of_the_mean_size": 11.8, "mean_absolute_difference_in_changes_between_members_as_percent_of_their_mean_size": 17.1}, "HSE06 against r²SCAN+rVV10": {"on_each_member's_sign": {"agree": 4, "disagree": 0, "too_close_to_tell": 1}, "on_each_pair's_order": {"agree": 9, "disagree": 0, "too_close_to_tell": 1}, "mean_difference": 15.2, "mean_absolute_difference_as_percent_of_the_mean_size": 83.2, "mean_absolute_difference_in_changes_between_members_as_percent_of_their_mean_size": 30.4}}}]}